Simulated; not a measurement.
{"material": "A free film of β (C2/m) Ga2O3 with (001) faces, 6 layers of cations thick, in a 2×1 cell, at its crystal's own lattice, with 4 × (H2O taken up) on each face of the cell", "series": ["A free film of β (C2/m) Ga2O3 with (001) faces, 6 layers of cations thick, in a 2×1 cell, at its crystal's own lattice, with n × (H2O taken up) on each face of the cell. What changes is the number n.", "A free film of β (C2/m) Ga2O3 with (001) faces, 6 layers of cations thick, in a 2×1 cell, at its crystal's own lattice, with both faces ended alike. What changes is the ending."], "method": "Plane-wave PAW DFT in VASP 6.6.1, with static nuclei and a 600 eV cutoff, on a neutral periodic film of Ga24O44H16 with 14 Å of vacuum and a dipole correction. It was cut from the crystal's r²SCAN+rVV10 structure (indexed on a cell of 12.246, 3.042 and 5.813 Å at 90.0°, 103.8° and 90.0°), with a face of 6.084 × 6.309 Å at 76.0°. Energies are on a 3×3 k-mesh. Levels are on a 3×4 one with Γ, which can miss a band's edge, and so are HSE06's energies, as differences from r²SCAN+rVV10's. One-shot HSE06 is HSE06's energy and levels on r²SCAN+rVV10's orbitals, without self-consistency. There is no vibrational energy, substrate or electrode. The learned potential PET-MAD, with an electrostatic term of ours, relaxed 1025 arrangements of a face on 2 cuts of the crystal, with the inside held, and then 57 whole films. With its steps, r²SCAN+rVV10 relaxed 3 structures, and this is the lowest that keeps the phase. The others ended +0.19 and +0.20 eV from it. No larger cell was searched, and no other phase unless the film fell into it. Its cations were cut only as they can be in the face's smallest cell. Every atom was free, with no symmetry. The other functionals' values are single points on that structure and on its crystal's. By our own marks, a film keeps its phase if at most a twentieth of its middle layers' bonds break, as few are new, and as vectors they lie within 0.35 Å of the crystal's on average. A bond that moves by over 1.2 Å counts as broken.", "known_errors": ["r²SCAN+rVV10's adsorption energies of water, with no vibrations, against 10 heats measured on oxides' powders: 39% off on average (our mark is 25%), and 10 are too large in size; the changes between them are 59% off (mark 50%), and 26 of 33 go the right way. This missed our marks.", "r²SCAN+rVV10's adsorption energies of water and ammonia, with no vibrations, against 6 from thermal desorption off single faces of TiO2 and MgO: 24% off on average (our mark is 25%), and 5 are too large in size; the changes between them are 40% off (mark 50%), and 6 of 6 go the right way. This met our marks.", "r²SCAN+rVV10's surface energies with water, against 7 measured on powders: 62% off on average (our mark is 25%), and 0 are too large in size; the changes between them are 92% off (mark 50%), and 13 of 17 go the right way. This missed our marks.", "The crystals' ionisation energies in HSE06, one-shot or self-consistent, against 9 from photoemission on oxides and GaN: 7% off on average (our mark is 10%), and 3 are too large in size; the changes between them are 71% off (mark 50%), and 24 of 27 go the right way. This missed our marks.", "A search with twice the effort, from another seed, found a lower form, by over 0.02 J/m², in 3 of 34 films with an ending or moved ions that keep their phase. The largest gain was 0.09 J/m², or 8% of their mean surface energy.", "The records give the forms so found, but a film with no such start may have missed as much.", "With hydrogen on the faces, the levels depend on which of several nearly tied arrangements is lowest. In 33 of our first 94 watered films with several forms, those within 0.1 eV of each other differed by over 0.5 eV in the vacuum's step, and by up to 1.9 eV, or 30% of an ionisation energy.", "In PBEsol, Quantum ESPRESSO's energies for each area differ from VASP's by 1.1% on average, in 82 of our bare films.", "On average over the 11 of our bare Ga2O3 films that had both, one-shot HSE06 differs from self-consistent HSE06 by 0.3% in the energy for each area, +0.09 eV (+1.2%) in the ionisation energy and +0.02 eV (+0.5%) in the gap."], "doubts": ["Some of these results are doubtful; see the notes after them."], "thickness_at_the_crystal's_density_nm": 1.69, "r²SCAN+rVV10_phase": "Of the 52 bonds that its middle has as cut, it has broken 0, and it has made 0 new. As vectors they lie 0.00 Å from the crystal's. The coordination there is 4.9. So it keeps its phase.", "energies": {"about": "The film's energy over that of its crystal and the gases, for the area of its two faces, so it's their mean. The cell takes up 8 H2O, as free molecules at 0 K.", "surface_energy_J_per_m2": {"r²SCAN+rVV10": -0.837, "r²SCAN": -0.826, "PBEsol": -0.919, "LDA": -1.319, "one-shot HSE06": -0.694}, "the_compound's_usual_phase": "β (C2/m)", "the_film's_energy_over_that_phase's_crystal_and_the_gases_meV_per_cation": {"r²SCAN+rVV10": -162.3, "r²SCAN": -160.0, "PBEsol": -178.1, "LDA": -255.6, "one-shot HSE06": -134.5}, "coverage": "10.74 × (H2O taken up) per nm²", "energy_of_the_change_from_the_bare_film_eV": {"for": "each (H2O taken up)", "r²SCAN+rVV10": -1.413, "r²SCAN": -1.27, "PBEsol": -1.25, "LDA": -1.608, "one-shot HSE06": -1.082, "methods_agree_on_the_sign": "yes"}}, "r²SCAN+rVV10_stress": {"about": "The film's stress beyond its crystal's, as the mean of its two faces. It's positive where a face would shrink, and x is along the cell's first axis.", "surface_stress_N_per_m": {"xx": 0.44, "yy": 0.14, "xy": 0.19}}, "levels_eV": {"the_top's_vacuum_over_the_bottom's": {"r²SCAN+rVV10": 0.0, "r²SCAN": 0.0, "PBEsol": 0.0, "LDA": 0.0}, "about_the_edges": "Against the vacuum beside each face. The film's own edges are its last filled and first empty levels, wherever in the film they lie. The crystal's edges are those of the bulk, placed by the mean potential at the middle layers' cations, so they leave out surface states and confinement.", "the_film's_own_edges": {"r²SCAN+rVV10": {"top": {"ionisation_energy": 7.31, "electron_affinity": 4.09}, "bottom": {"ionisation_energy": 7.31, "electron_affinity": 4.1}, "gap": 3.21}, "one-shot HSE06": {"top": {"ionisation_energy": 8.18, "electron_affinity": 3.77}, "bottom": {"ionisation_energy": 8.18, "electron_affinity": 3.77}, "gap": 4.41}}, "the_crystal's_edges": {"r²SCAN+rVV10": {"top": {"ionisation_energy": 7.33, "electron_affinity": 4.39}, "bottom": {"ionisation_energy": 7.34, "electron_affinity": 4.39}, "gap": 2.94}, "one-shot HSE06": {"top": {"ionisation_energy": 8.18, "electron_affinity": 4.06}, "bottom": {"ionisation_energy": 8.18, "electron_affinity": 4.06}, "gap": 4.12}}, "change_in_the_crystal's_ionisation_energy_from_the_bare_film_as_the_faces'_mean": {"r²SCAN+rVV10": -1.14, "one-shot HSE06": -1.14, "methods_agree_on_the_sign": "yes"}}, "r²SCAN+rVV10_structure": {"about": "Coordinations are Hoppe's effective ones, with their weighted bond lengths. An anion's charge is Bader's, with its hydrogens'. A face's anions are those down to 1.2 Å under its outer layer of cations.", "space_group_within_0.05_A": "P-1", "its_cut_leaves_two_like_faces": true, "the_crystal": {"coordination": 4.9, "bond_A": 1.931, "bader_charge_e": 1.95, "anions": ["8 O on 3 cations at 1.89 Å, -1.30 e", "4 O on 4 cations at 2.01 Å, -1.31 e"]}, "layers_of_cations_from_the_top": {"coordination": [4.9, 4.9, 4.9, 4.9, 4.9, 4.9], "bond_A": [1.929, 1.93, 1.93, 1.93, 1.93, 1.93], "bader_charge_e": [1.95, 1.96, 1.95, 1.95, 1.96, 1.95]}, "spacings_between_them_A": [2.718, 2.931, 2.711, 2.932, 2.72], "their_changes_from_the_crystal's_percent": [0.1, 0.0, -0.1, 0.0, 0.2], "each_face's_anions_and_any_foreign_ones_inside": {"top": ["2 O on 3 cations at 1.88 Å, -1.30 e", "2 O on 4 cations at 2.01 Å, -1.31 e", "2 OH on 1 cation at 1.83 Å, -0.64 e", "2 OH on 2 cations at 1.94 Å, -0.66 e", "2 OH2 on 0 cations, +0.00 e"], "bottom": ["2 O on 3 cations at 1.88 Å, -1.30 e", "2 O on 4 cations at 2.01 Å, -1.31 e", "2 OH on 1 cation at 1.83 Å, -0.64 e", "2 OH on 2 cations at 1.94 Å, -0.66 e", "2 OH2 on 0 cations, +0.00 e"]}, "cell_A": [[6.084, 0.0, 0.0], [1.521, 6.123, 0.0], [0.0, 0.0, 35.0]], "fractional_positions": {"H": "0.9230 0.7035 0.8002; 0.4229 0.7036 0.8002; 0.6137 0.5229 0.7819; 0.1137 0.5229 0.7819; 0.0713 0.1982 0.7664; 0.5713 0.1982 0.7664; 0.0449 0.8196 0.7484; 0.5449 0.8196 0.7484; 0.3337 0.6667 0.2516; 0.8337 0.6667 0.2516; 0.8075 0.2878 0.2335; 0.3081 0.2872 0.2335; 0.2654 0.9628 0.2181; 0.7656 0.9628 0.2181; 0.4563 0.7823 0.1998; 0.9563 0.7820 0.1998", "O": "0.0748 0.6788 0.7899; 0.5748 0.6788 0.7899; 0.6886 0.2725 0.7602; 0.1887 0.2725 0.7602; 0.0287 0.8929 0.7230; 0.5287 0.8929 0.7230; 0.8691 0.5187 0.7026; 0.3691 0.5187 0.7025; 0.7155 0.1382 0.6713; 0.2155 0.1382 0.6713; 0.0496 0.8011 0.6510; 0.5496 0.8011 0.6510; 0.8941 0.4227 0.6223; 0.3942 0.4227 0.6223; 0.7372 0.0511 0.5984; 0.2372 0.0511 0.5984; 0.0840 0.6635 0.5629; 0.5840 0.6635 0.5629; 0.9269 0.2922 0.5395; 0.4269 0.2922 0.5395; 0.7717 0.9122 0.5102; 0.2717 0.9122 0.5102; 0.1057 0.5760 0.4900; 0.6057 0.5760 0.4900; 0.4504 0.1960 0.4606; 0.9504 0.1960 0.4606; 0.7935 0.8245 0.4372; 0.2935 0.8245 0.4372; 0.6405 0.4366 0.4017; 0.1405 0.4366 0.4017; 0.4834 0.0649 0.3779; 0.9834 0.0649 0.3779; 0.3282 0.6864 0.3491; 0.8282 0.6864 0.3491; 0.6626 0.3492 0.3288; 0.1625 0.3493 0.3288; 0.5094 0.9687 0.2976; 0.0094 0.9687 0.2976; 0.3496 0.5941 0.2771; 0.8496 0.5941 0.2771; 0.6900 0.2138 0.2399; 0.1902 0.2137 0.2399; 0.3044 0.8070 0.2101; 0.8044 0.8070 0.2101", "Ga": "0.6612 0.3523 0.7098; 0.1612 0.3523 0.7098; 0.7945 0.8271 0.6907; 0.2945 0.8271 0.6907; 0.9723 0.1110 0.6316; 0.4723 0.1110 0.6316; 0.1037 0.5845 0.6135; 0.6037 0.5845 0.6135; 0.7177 0.1291 0.5478; 0.2177 0.1291 0.5478; 0.3489 0.6037 0.5299; 0.8489 0.6037 0.5299; 0.0285 0.8846 0.4703; 0.5285 0.8846 0.4703; 0.1596 0.3591 0.4524; 0.6596 0.3591 0.4524; 0.7738 0.9032 0.3866; 0.2738 0.9031 0.3866; 0.9055 0.3767 0.3685; 0.4055 0.3767 0.3685; 0.5836 0.6603 0.3094; 0.0836 0.6603 0.3094; 0.7173 0.1351 0.2904; 0.2173 0.1351 0.2903"}}, "notes_on_the_results": {"doubts": ["The bare film that its change counts from lies on another cut of the crystal, so that change includes rearranging the film from one cut to the other.", "Some of its molecules are on no cation, and can turn at little cost, so its levels and the vacuum's step are those of just one of many nearly tied arrangements."]}, "run_times": ["a crystal's r²SCAN+rVV10 relaxation in VASP, with steps from PET-MAD (10 atoms): 616 s on 16 vCPUs (AMD EPYC).", "a search of the faces with the learned potential PET-MAD, 7 runs (30 to 84 atoms): 89 to 748 s each on 16 vCPUs (AMD EPYC).", "a film's r²SCAN+rVV10 relaxation in VASP, with steps from PET-MAD, 4 runs (30 atoms): 316 to 774 s each on 16 vCPUs (AMD EPYC, Intel Xeon).", "a film's r²SCAN+rVV10 relaxation in VASP, with steps from PET-MAD, 3 runs (84 atoms): 1,037 to 1,832 s each on 32 vCPUs (AMD EPYC, Intel Xeon).", "relaxations with the learned potential PET-MAD, 5 runs (30 to 84 atoms): 16 to 35 s each on 8 vCPUs (AMD EPYC, Intel Xeon).", "a film's single points in VASP, in r²SCAN+rVV10, r²SCAN, PBEsol and the LDA, with Bader's charges by critic2 (84 atoms): 2,756 s on 32 vCPUs (Intel Xeon).", "a film's one-shot HSE06 single point in VASP, after one in r²SCAN+rVV10 (84 atoms): 3,614 s on 32 vCPUs (AMD EPYC).", "a crystal's single points in VASP, in r²SCAN+rVV10, r²SCAN, PBEsol and the LDA, with Bader's charges by critic2, 2 runs (10 to 20 atoms): 281 to 655 s each on 16 vCPUs (AMD EPYC, Intel Xeon).", "a crystal's one-shot HSE06 single point in VASP, after one in r²SCAN+rVV10, 3 runs (10 to 20 atoms): 401 to 800 s each on 16 vCPUs (AMD EPYC).", "a film's single points in VASP, in r²SCAN+rVV10, r²SCAN, PBEsol and the LDA, with Bader's charges by critic2 (30 atoms): 1,220 s on 16 vCPUs (Intel Xeon).", "a film's one-shot HSE06 single point in VASP, after one in r²SCAN+rVV10 (30 atoms): 635 s on 16 vCPUs (AMD EPYC).", "a crystal's single points in VASP, in r²SCAN+rVV10, r²SCAN, PBEsol and the LDA, with Bader's charges by critic2 (10 atoms): 252 s on 8 vCPUs (AMD EPYC).", "a molecule's r²SCAN+rVV10 relaxation in VASP, and its single points in the other functionals (3 atoms): 457 s on 16 vCPUs (AMD EPYC)."]}